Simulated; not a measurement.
{"fragment": "SiHCl2", "formula": "SiHCl2", "face": "C49-TiSi₂(021)", "about": "Part of a network of reactions for the thermal atomic layer deposition of TiSi2 on itself. The slab was cut from the crystal at rev-vdW-DF2's lattice (a = 3.537, b = 13.585, c = 3.572 Å), and is 8.6 Å thick, with its lowest 56% of atoms held and Si outermost. In rev-vdW-DF2 it had the lowest surface energy, by only 0.1%, of 34 endings of 9 low-index faces that aren't polar, each in its smallest cell, at chemical potentials midway between those of the film's equilibria with its two neighbouring solids. In rev-vdW-DF2's tests of this slab with Cl, CO and an adatom, a finer k-mesh than the energies' moved an energy of adsorption by up to 0.010 eV (0.7%), a wider cell (where the site was the same) by 0.01 eV (0.8%), and more held layers by 0.04 eV (3.3%), where the percentages are of those energies' mean size. By rev-vdW-DF2's static energies this ending would take up more Si even at the film's Si-poor limit, so a lone fragment here binds to a face that would probably be partly covered. The solid TiSi2 of a cycle's reactions is the usual form, against which this one's static energy is -0.015 eV an atom in rev-vdW-DF2. The film is taken to be this form of the crystal, though it may grow in another, or be amorphous.", "method": "Plane-wave PAW DFT. rev-vdW-DF2 made the structures and vibrations, from starts that learned potentials proposed, and r²SCAN+rVV10, optB88-vdW and RPBE are single points on those structures. optB88-vdW is close kin to rev-vdW-DF2, so their agreement shows little, and RPBE has no dispersion, so it binds large fragments too weakly. A star marks what is adsorbed. Each fragment is alone in its cell on a clean face, where a film that grows is crowded and rough. Energies are electronic, with no zero-point energy unless they say so. The slab is Ti30Si60, with its lowest 50 atoms held, in a cell of 1.36 nm² by 25 Å, with a dipole correction. Its k-mesh is 2×2 shifted for structures and 3×3 for energies, which are extrapolated from a Gaussian smearing of 0.2 eV. Each energy had a search for lower electronic states. rev-vdW-DF2's also tested for a magnet, and the other methods have spin only where it found one. Free molecules and solids were relaxed in rev-vdW-DF2 too, in cells and meshes of their own, and each method has one cutoff for them and the slab. Atoms count as bonded within 1.22 times the sum of their covalent radii plus 0.1 Å, and hollows of different stacking aren't told apart. Wavenumbers are with the slab held still, so by the reduced mass the stretch of a bond to one of its atoms is too low, by up to about half where that atom is much the lighter.", "search": "The learned potential PET-MAD relaxed 112 starts, which were made by docking it at random sites. It then tried 64 changes to the lowest. Another learned potential relaxed 144 more starts. DFT relaxed 5 of the proposed structures.", "known_errors": ["Against 9 binding energies of H, O and small molecules on Ru, Rh and Ir, derived from measurements, the mean absolute error was 0.33 eV (29% of the mean size) in rev-vdW-DF2, 0.49 (43%) in r²SCAN+rVV10, 0.33 (29%) in optB88-vdW and 0.29 (25%) in RPBE. In rev-vdW-DF2, all of them were too strong. RPBE's error is mostly that of NH₃ and two alkanes, which it binds too weakly or not at all. In rev-vdW-DF2, 7 differences between them of over 0.2 eV (0.61 on average) were 25% off, and 100% had the right sign. So rev-vdW-DF2 missed our pass mark (0.2 eV and 25%, with differences under 50% off and 85% right in sign). Trends between faces are barely tested. No measured case had a halogen, a precursor or a large ligand, or was on Mo or a compound.", "A random 75 early fragments were searched again, about three times as hard and from another seed. In rev-vdW-DF2 that found a state over 0.1 eV lower (3% of a mean formation energy) in 6 of them, by at most 0.8 eV. The larger ones among them had had about 50 to 65 starts on PET-MAD, where later ones have 112."], "first_starts_that_became_something_else_on_PET-MAD": {"SiHCl* + Cl*": 31, "SiCl* + Cl* + H*": 5, "SiH* + 2 Cl*": 1, "SiCl2* + H*": 1}, "formation_energy_eV": {"reaction": "2 HCl(g) + SiH4(g) → SiHCl2* + 2.5 H2(g)", "rev-vdW-DF2": -2.53, "r²SCAN+rVV10": -2.65, "optB88-vdW": -2.56, "RPBE": -1.6, "range": "1.05 eV, 45% of their mean size (0.12 eV without RPBE)", "signs": "agree"}, "in_rev-vdW-DF2": {"bonded": "Si to 1 Si and 1 Ti; H to 1 Ti", "bonds_to_the_slab_Å": {"Si2–Si(s)": [2.3], "Si2–Ti(s)": [2.87], "H3–Ti(s)": [1.96]}, "own_bonds_Å": {"Cl1–Si2": 2.06, "Si2–H3": 1.56, "Si2–Cl4": 2.06}, "bader_charge_e": -0.4, "bader_charges_e": {"Cl1": -0.74, "Si2": 1.73, "H3": -0.66, "Cl4": -0.73}, "work_function_eV": {"clean": 4.95, "with_it": 4.99}, "d_band_centre_of_the_bonded_atoms_when_clean_eV": 1.01, "largest_move_of_a_slab_atom_Å": 0.28, "wavenumbers_cm-1": "43 59 59 115 116 206 288 514 542 585 1140 1724", "poses_and_their_eV_above_it_on_the_structures_mesh": [["Si to 1 Si and 1 Ti; H to 1 Ti", 0.0], ["Si to 1 Si", 0.15]], "structure_Å": "Cl1 0.00 0.00 2.70; Si2 1.30 -1.03 1.48; H3 2.27 0.09 0.99; Cl4 2.51 -2.17 2.70; Ti(s) 2.28 0.10 -0.97; Si(s) 0.41 -2.06 -0.37"}, "run_times": ["a search for a fragment's poses with the learned potential PET-MAD (94 atoms): 675 s on 16 vCPUs (Intel Xeon).", "relaxations with a learned potential, and not DFT (94 atoms): 19 s on one shared H100.", "rev-vdW-DF2 relaxation of a slab, 6 runs (90 to 94 atoms): 52 to 429 s each on 16 vCPUs (Intel Xeon).", "rev-vdW-DF2 single point on a slab, with a search for lower electronic states, 3 runs (90 to 94 atoms): 31 to 283 s each on 16 vCPUs (AMD EPYC, Intel Xeon).", "r²SCAN+rVV10 single point on a slab, with a search for lower electronic states, 2 runs (90 to 94 atoms): 112 to 119 s each on 16 vCPUs (AMD EPYC).", "optB88-vdW single point on a slab, with a search for lower electronic states, 2 runs (90 to 94 atoms): 33 to 61 s each on 16 vCPUs (AMD EPYC).", "RPBE single point on a slab, with a search for lower electronic states, 2 runs (90 to 94 atoms): 44 to 134 s each on 16 vCPUs (AMD EPYC, Intel Xeon).", "rev-vdW-DF2 force constants of an adsorbate by finite differences in the DFT code (94 atoms): 753 s on 16 vCPUs (Intel Xeon)."]}